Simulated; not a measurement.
{"formula": "Au5In4Sn", "space_group": "I4/m", "property": "electric field gradients and quadrupole couplings", "method": {"name": "r²SCAN", "program": "dft", "known_error": "These runs use's own PAW data, which differ from the ground state's."}, "notes": ["The gradients are for atoms at rest. Vzz is the tensor's principal value of largest size. A coupling is the size of eQVzz/h, for the isotope's tabulated quadrupole moment Q (Stone, IAEA, INDC(NDS)-0833, 2021). A site's number counts its element's sites in the structure's order.", "Spin–orbit coupling is left out, which can move the gradients at and beside Au, In and Sn. In our tests it moved some heavy elements' by next to nothing, and Bi's in Bi₂Se₃ by over half."], "caution": "Some of these results are doubtful; see the notes after them.", "structure": {"cell": {"a": 8.984, "c": 5.685}, "sites": [["Au", "2a", 0, 0, 0], ["Au", "8h", 0.2022, 0.3974, 0], ["In", "8h", 0.0972, 0.6971, 0], ["Sn", "2b", 0, 0, 0.5]], "relaxed_in": "r²SCAN", "starting_structure": "a calculated one from the Alexandria database"}, "values": {"sites": {"Au1": {"Vzz_1e21_V_per_m2": -5.51, "asymmetry": 0.0, "Vzz_axis": "along c (towards a neighbouring Sn)", "isotope": "197Au", "quadrupole_coupling_size_MHz": 72.9, "highest_NQR_line_MHz": 36.5}, "Au2": {"Vzz_1e21_V_per_m2": -3.45, "asymmetry": 0.11, "Vzz_axis": "at right angles to c (along its bonds to In and Sn)", "isotope": "197Au", "quadrupole_coupling_size_MHz": 45.6, "highest_NQR_line_MHz": 22.8}, "In": {"Vzz_1e21_V_per_m2": -1.56, "asymmetry": 0.59, "isotope": "115In", "quadrupole_coupling_size_MHz": 29.1, "highest_NQR_line_MHz": 4.7}, "Sn": {"Vzz_1e21_V_per_m2": null}}}, "ground_state": {"method": "r²SCAN", "program": "dft", "energy_above_hull_meV_per_atom": 63, "magnetic_order": "none"}, "notes_on_the_results": {"notes": ["In 10²¹ V/m², Vzz comes out as −0.08 (asymmetry 0.00) at Sn. That isn't given as a value, since it changes much with the k-points.", "At Au1, a coarser mesh of k-points changes the gradient by 12%.", "By Löwdin's projections in the DFT code, Au1's d orbitals hold 9.65 electrons, and dxy + dx²−y² − (dxz + dyz)/2 − dz² is +0.02, with z along the axis of Vzz; Au2's d orbitals hold 9.65 electrons, and dxy + dx²−y² − (dxz + dyz)/2 − dz² is +0.01, with z along the axis of Vzz. These counts move charge from anions to cations, so they compare only between sites with like neighbours, and to about 0.03 electron. A positive imbalance makes Vzz more positive, but uneven p orbitals, which aren't counted, often outweigh it.", "The gradient at Au1 and Au2 is less sure than the known error says. Those of linear gold(I) were 11 to 38% too small, and those of square-planar gold(III) up to 1.9 mm/s off, most of all where the measured one is near zero.", "At In, a coarser mesh of k-points may change the gradient by up to a quarter, or by 0.04 × 10²¹ V/m² where it is small."]}, "run_times": {"this_property": ["r²SCAN single point with electric field gradients (10 atoms, 2,048 k-points): 28 s on 16 vCPUs (Intel Xeon).", "r²SCAN single point with electric field gradients on a coarser k-mesh as a check (10 atoms, 864 k-points): 85 s on 4 vCPUs (Intel Xeon).", "r²SCAN single point (10 atoms, 384 k-points): 32 s on 4 vCPUs (AMD EPYC).", "Together these used 15 vCPU-minutes."]}}